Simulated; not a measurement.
{"formula": "LuVO4", "space_group": "I4_1/amd", "property": "vacancy", "of": {"defect": "V vacancy", "charge": 0}, "method": {"name": "r²SCAN supercell, relaxed in a fixed cell", "program": "dft", "known_error": "In 25 pure metals the vacancy's energy was 0.3 eV from the measured one on average and up to 1.1 eV off, and five vacancies other than O's in compounds with a gap were 0.2 to 1.1 eV too low; no alloy or metallic compound was checked, and of magnetic compounds only two oxides, whose O vacancies were 0.3 and 0.9 eV too high."}, "notes": ["Those differ slightly, which adds to the error of any difference between the runs, and can by itself fail a check.", "It is in a supercell of 96 atoms that repeats every 11.7 Å.", "In the compound the chemical potential of V is at most its element's, and wherever it is lower, the vacancy costs less by as much.", "Only the neutral defect was calculated, though in a crystal with a gap a charged one may cost less.", "The remaining notes are on the crystal's structure and ground state.", "In our tests on thirteen oxides of pentavalent V, the gap in r²SCAN was from 13% narrower than the measured one to 30% wider, and more often wider."], "structure": {"origin_choice": 2, "cell": {"a": 7.016, "c": 6.215}, "sites": [["Lu", "4a", 0, 0.75, 0.125], ["V", "4b", 0, 0.25, 0.375], ["O", "16h", 0, 0.0631, 0.1996]], "relaxed_in": "r²SCAN", "starting_structure": "a measured one from the Crystallography Open Database"}, "values": {"the_same_with_no_atom_moved_eV": 17.17, "element_as": "bcc V (space group Im-3m)", "is_lower_by_another_search": true}, "ground_state": {"method": "r²SCAN", "program": "dft", "energy_above_hull_meV_per_atom": 0, "magnetic_order": "none"}, "notes_on_the_results": {"notes": ["Relaxing moves the nearest atoms: 4 O by between 1.24 Å inwards and 0.18 Å outwards. That counts only the distance from the site, and the whole move is up to 1.68 Å. The distances that shorten by 0.4 Å or more, to under 3.6 Å, are 1 O–O from 2.62 to 1.38 Å, 1 O–O from 2.86 to 1.39 Å, 1 Lu–O from 4.40 to 3.12 Å, 1 Lu–O from 4.58 to 3.47 Å, 2 O–O from 2.86 to 2.32 Å and 1 O–O from 4.42 to 3.38 Å.", "The crystal's gap in r²SCAN is 3.32 eV, and the vacancy leaves 6.0 electrons in it, about 0.9 eV above the valence band (from 0.6 to 1.3 eV in this cell), and 1.0 electrons in it, about 1.6 eV above the valence band, and 1.0 empty states in it, about 2.5 eV above the valence band.", "A learned potential (PET-OMat) gave DFT its first guess. It also pushed the atoms around this vacancy to look for other minima, and the lowest that it reached in that way led DFT to the form that counts. Such a search can miss a still lower one. Four further starting structures for DFT had a new bond or two between the vacancy's anions. Those gave no clearly lower form. Also relaxed: the same site from a starting structure with bonded anions, 1.08 eV higher (its largest move is O's 1.12 Å, its shortest new contact is O–O at 1.23 Å and its highest filled level lies about 1.2 eV above the valence band); the same site from a starting structure with bonded anions, 1.32 eV higher (its largest move is O's 0.83 Å, its shortest new contact is O–O at 1.40 Å and its highest filled level lies about 1.8 eV above the valence band); the same site from the undistorted crystal, 3.21 eV higher (its largest move is O's 0.26 Å and its highest filled level lies about 0.4 eV above the valence band)."]}, "run_times": {"this_property": ["The learned potential PET-OMat, relaxations of a supercell with a vacancy (95 atoms, 1 defect position): 2.0 min on 16 vCPUs (Intel Xeon).", "r²SCAN relaxation in a fixed cell, 13 runs (4 k-points): from 46 s (96 atoms, 5 steps) to 1.9 min (95 atoms, spin-polarised, 9 steps) on 16 vCPUs, summing to 16 min.", "r²SCAN single point, 15 runs (95 atoms, spin-polarised): from 43 s (4 k-points) to 4.7 min (3×3×3 k-mesh) on 16 vCPUs, summing to 19 min.", "r²SCAN single point, 2 runs (12 atoms): 7 s (32 k-points) and 10 s (6×6×6 k-mesh) on 4 vCPUs (AMD EPYC).", "r²SCAN single point (95 atoms, 4 k-points, spin-polarised): 5.4 min on 16 vCPUs (AMD EPYC).", "Together these used 11 vCPU-hours.", "Its runs, timed or not, include those on the perfect crystal, but not any shared ones behind its element's energy."]}}